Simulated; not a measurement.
{"film": "amorphous AlN", "guest": "Rh", "charge": "0", "method": "Plane-wave PAW DFT in our DFT code, at Γ, in fixed periodic cells with one added atom of the guest. Many starts were proposed by a learned potential, and r²SCAN found every structure here, with a cutoff of 330 eV, coarse grids and a held total spin. Energies are single points at those structures, with a free spin and the program's search for lower electronic states, in r²SCAN, r²SCAN+rVV10 and PBEsol at 570 eV, and in HSE06 and DD-PBE0 at 510 eV. (The cutoffs are smooth, and the program's warnings quote their upper ends, 10% higher.) Another method may prefer another site, spin or path than r²SCAN's. DD-PBE0 is PBE0 with 1/ε∞ of exact exchange, here 0.23. A full shell with a wide gap was tested for a magnetic state only in r²SCAN. There is no spin–orbit coupling, and no thermal or zero-point term. A cell's highest filled and lowest empty Kohn–Sham levels are given where they lie at the guest, shifted for its images, which can put them outside the gap.", "cells": "The film is modelled by 6 periodic cells, with no surface, which were chosen from 12 for a low energy and a wide gap. First the learned potential PET-MAD-S 1.6 quenched them from the melt at a median rate of about 100 K/ps, with springs to keep hot anions from pairing. r²SCAN, in an earlier build of our DFT code, then aged each by keeping whichever of over 100 local disturbances lowered it, and r²SCAN+rVV10 relaxed it to zero stress. This record uses 3 of them.", "check_against_measurements": "This film and charge haven't been checked. In the method's main check, which it missed, singly charged ions' barriers in SiO₂ and As₂Se₃ were about a quarter too low. Six looser comparisons were from 56% too low to 31% too high, and four disputed or doubtful measurements were missed by factors of 2 to 9.", "known_errors": "Cells' barriers scatter by a median 21% of their mean. A missed chain leaves a barrier too high, and a missed site too low. Searched twice as hard from another seed, 11 barriers under 2.8 eV moved by a mean of 7% (37% at worst). Higher ones are usually too high: 11 moved by a mean of 12% (39% at worst), mostly downwards. The RPA, at r²SCAN's structures, differed from 113 full shells' barriers by a mean of 4%, and VASP's r²SCAN from 14 barriers by 1%. In cells four times as large, 9 barriers at charge +1 moved by a mean of 1.4%, and 3 other saddles weren't found again. Real films have rarer and deeper traps, and other defects, than a few small cells do.", "film_alone": {"atoms_in_a_cell": {"Al": 54, "N": 54}, "density_g_per_cm3": 3.11, "r²SCAN_permittivity_at_Γ_as_a_median_of_three_cells": {"static": 9.71, "optical": 4.26}, "gap_at_Γ_eV": {"r²SCAN": 2.81, "r²SCAN+rVV10": 2.77, "PBEsol": 2.27, "HSE06": 3.54, "DD-PBE0": 4.12}}, "definitions": "A cell's barrier is the highest top on the lowest chain of hops found that takes the guest from its lowest site to a site at least 10 Å away, and counts from the lowest site. The search, in r²SCAN, pulled the guest from the low sites in many directions, ran elastic bands between some of them, converged the saddles that mattered, and relaxed to both sides of each. The other methods were run only at the first site and r²SCAN's one or two highest tops, so they can miss their own highest. It's that atom's own barrier, with no field and no other defect. The charge is the whole cell's, and the barrier has no correction for its images. The film's strain energy is that of its atoms as they stand, with the guest taken away, over the untouched film. Its lasting change compares the last site with the first, each emptied and relaxed. Two of the film's atoms count as bonded up to 0.33 Å over their covalent radii's sum, unless both are Si, Ge, B or P and they share two or more N, O or C neighbours. A bond is listed as broken or made only if their distance also changes by over 0.5 Å, and a metal's contacts with metals, Si or Ge aren't listed.", "this_charge's_mean_energy_over_the_stablest_at_mid-gap_eV": {"r²SCAN": 0.25, "HSE06": 0.04}, "mean_barrier_eV": {"r²SCAN": 3.34, "r²SCAN+rVV10": 3.34, "PBEsol": 3.13, "HSE06": 3.25, "DD-PBE0": 3.25}, "methods_spread_percent_of_r²SCAN's": 6, "methods_agree_on_the_cells'_order": true, "rates": {"about": "log₁₀ of the rate a second of such a move, from each method's mean barrier, with an assumed prefactor of 10¹³ a second, no field, and the film and the charge unchanged. An error of 0.2 eV is 1.5 powers of ten at 400 °C.", "100 °C": {"r²SCAN": -32.1, "r²SCAN+rVV10": -32.1, "PBEsol": -29.3, "HSE06": -30.9, "DD-PBE0": -30.9, "r²SCAN's_slowest_and_fastest_cells": [-38.7, -26.7]}, "400 °C": {"r²SCAN": -12.0, "r²SCAN+rVV10": -12.0, "PBEsol": -10.4, "HSE06": -11.3, "DD-PBE0": -11.3, "r²SCAN's_slowest_and_fastest_cells": [-15.7, -9.0]}}, "by_cell": {"cell 1": {"search": "4 paths that a learned potential proposed, 670 pulls and 22 bands met 190 sites and 43 converged saddles, in 21,055 force calls, of which the last 3,522 gained little or nothing.", "barrier_eV": {"r²SCAN": 3.24, "r²SCAN+rVV10": 3.2, "PBEsol": 2.88, "HSE06": 3.23, "DD-PBE0": 3.19}, "r²SCAN": {"lowest_site": {"film's_bonds_changed": {"broken": {"Al–N": 5}, "made": {"Al–N": 4}}, "neighbours_Å": "N 2.00, N 2.06, Al 2.24, N 2.44, Al 2.56", "guest's_Bader_charge_e": -0.64, "cell's_moment_μB": 1.0, "guest's_Hirshfeld_moment_μB": 0.68, "highest_filled_level": {"over_the_film's_valence_edge_eV": 0.24, "share_on_the_guest": 0.44}, "lowest_empty_level": {"over_the_film's_valence_edge_eV": 1.12, "share_on_the_guest": 0.61}, "film's_strain_energy_eV": 2.69, "atoms_within_3.6_Å_of_the_guest_xyz": "N 0.84 1.79 0.31; N -1.30 -1.56 0.35; Al -1.69 0.17 -1.46; N 1.24 -0.65 1.99; Al 1.74 0.08 -1.87; Al 2.19 0.75 1.24; Al -0.10 -2.04 1.66; N 2.93 0.35 -0.46; Al -2.86 -0.71 0.94; Al 0.75 2.84 -1.24; Al 0.15 2.76 1.68; Al 0.13 -0.04 3.38; N -0.56 1.61 2.95; Al -1.55 -2.95 -0.86; N -3.38 0.02 -0.76; N -1.56 0.66 -3.15"}, "highest_top": {"distance_from_the_lowest_site_Å": 4.1, "film's_bonds_changed_since_then": {"broken": {"Al–N": 6}, "made": {"Al–N": 5}}, "neighbours_Å": "N 2.16, Al 2.24, Al 2.30, N 2.32, N 2.38, Al 2.40, N 2.42, N 2.48, Al 2.65, Al 3.09", "guest's_Bader_charge_e": -0.61, "cell's_moment_μB": 1.0, "guest's_Hirshfeld_moment_μB": 0.7, "highest_filled_level": {"over_the_film's_valence_edge_eV": 1.87, "share_on_the_guest": 0.48}, "film's_strain_energy_eV": 2.18, "atoms_within_3.6_Å_of_the_guest_xyz": "N -1.68 -1.05 -0.85; Al -0.69 -1.97 0.82; Al 0.85 2.05 0.60; N 0.97 -2.06 -0.47; N 2.01 1.02 -0.74; Al -2.19 0.76 -0.60; N 0.64 0.98 2.13; N -0.88 2.31 -0.11; Al 1.94 -0.80 -1.62; Al -0.84 -1.28 -2.48; Al 1.61 -0.52 2.55; Al -2.15 -0.17 2.21; N 0.75 -2.17 2.19; Al 2.12 -2.46 0.91; N -3.04 1.03 1.09; N 3.06 -0.91 1.33; Al 3.42 0.68 0.44; N 1.05 -0.91 -3.29"}, "hops": [{"top_eV": 2.43, "neighbours_at_the_top_Å": "N 2.13, Al 2.24, N 2.64, Al 2.64, N 2.67, Al 2.77, Al 3.03", "next_site_eV": 1.16, "neighbours_there_Å": "N 2.19, Al 2.25, N 2.34, Al 2.70, N 2.71, N 2.73, Al 3.21", "guest_moves_Å": 2.6, "film's_largest_move_Å": 1.1, "lesser_sites_passed": 1}, {"top_eV": 3.24, "neighbours_at_the_top_Å": "N 2.16, Al 2.24, Al 2.30, N 2.32, N 2.38, Al 2.40, N 2.42, N 2.48, Al 2.65, Al 3.09", "next_site_eV": 2.41, "neighbours_there_Å": "N 2.05, N 2.22, Al 2.22, Al 2.30, Al 2.33, N 2.39, Al 2.51", "guest_moves_Å": 4.4, "film's_largest_move_Å": 1.4, "lesser_sites_passed": 3}, {"top_eV": 3.01, "neighbours_at_the_top_Å": "N 2.04, Al 2.25, Al 2.26, N 2.41, Al 2.51, Al 2.53, Al 2.91", "next_site_eV": 1.56, "neighbours_there_Å": "N 2.09, N 2.19, Al 2.27, N 2.30, Al 2.35, Al 2.55, Al 2.56", "guest_moves_Å": 2.2, "film's_largest_move_Å": 0.6}, {"top_eV": 1.94, "top_is": "a site with next to no barrier beside it", "neighbours_at_the_top_Å": "N 1.99, N 2.11, Al 2.27, Al 2.39, Al 2.42, N 2.51", "next_site_eV": 1.24, "neighbours_there_Å": "N 2.23, N 2.30, N 2.32, Al 2.40, Al 2.49, Al 2.49, Al 2.52, Al 2.63", "guest_moves_Å": 3.3, "film's_largest_move_Å": 0.7, "lesser_sites_passed": 4}, {"top_eV": 3.23, "neighbours_at_the_top_Å": "N 2.21, N 2.26, Al 2.27, Al 2.29, N 2.31, Al 2.38, N 2.43, Al 2.63", "next_site_eV": 1.08, "neighbours_there_Å": "N 2.17, N 2.31, N 2.38, Al 2.44, Al 2.56, Al 2.58, N 2.64, Al 2.65, Al 2.71", "guest_moves_Å": 3.6, "film's_largest_move_Å": 0.9, "lesser_sites_passed": 3}, {"top_eV": 2.81, "neighbours_at_the_top_Å": "N 2.19, N 2.28, Al 2.29, N 2.41, Al 2.52, Al 2.58, Al 2.62, N 2.70, Al 2.90", "next_site_eV": 2.14, "neighbours_there_Å": "N 2.13, N 2.22, N 2.32, Al 2.42, Al 2.44, Al 2.53, Al 2.67", "guest_moves_Å": 2.1, "film's_largest_move_Å": 1.1, "lesser_sites_passed": 1}], "film's_bonds_changed_at_the_end": {"broken": {"Al–N": 1}, "made": {"Al–N": 3}}, "lasting_change_in_the_film_eV": 0.0}}, "cell 2": {"search": "14 paths that a learned potential proposed, 506 pulls and 21 bands met 170 sites and 51 converged saddles, in 16,357 force calls, of which the last 4,786 gained little or nothing. It had gone on from a lower site that was found after it first ended.", "barrier_eV": {"r²SCAN": 2.94, "r²SCAN+rVV10": 2.97, "PBEsol": 2.92, "HSE06": 2.79, "DD-PBE0": 2.81}, "r²SCAN": {"lowest_site": {"film's_bonds_changed": {"broken": {"Al–N": 4}, "made": {"Al–N": 2}}, "neighbours_Å": "N 1.99, N 2.10, Al 2.38, Al 2.40, N 2.44, Al 2.44", "guest's_Bader_charge_e": -0.72, "cell's_moment_μB": 1.0, "guest's_Hirshfeld_moment_μB": 0.63, "highest_filled_level": {"over_the_film's_valence_edge_eV": 0.54, "share_on_the_guest": 0.38}, "lowest_empty_level": {"over_the_film's_valence_edge_eV": 1.2, "share_on_the_guest": 0.57}, "film's_strain_energy_eV": 2.96, "atoms_within_3.6_Å_of_the_guest_xyz": "N 0.02 0.83 -1.80; N -0.64 -0.88 1.79; Al 2.30 0.60 -0.01; Al -1.83 0.91 -1.26; N -0.47 2.13 1.10; Al 1.37 -1.93 -0.60; Al -0.69 0.92 2.49; Al -2.37 -1.35 1.05; N 2.65 -1.13 0.49; Al 0.29 -0.74 -2.84; N -2.95 0.23 0.21; Al 1.05 3.01 0.67; Al 1.33 2.12 -2.26; N 2.01 -1.54 -2.38; N 2.66 1.95 1.22; Al 0.00 -2.35 2.67; N 2.92 1.22 -1.70"}, "highest_top": {"distance_from_the_lowest_site_Å": 6.3, "film's_bonds_changed_since_then": {"broken": {"Al–N": 7}, "made": {"Al–N": 8}}, "neighbours_Å": "N 1.91, N 2.25, N 2.32, Al 2.35, Al 2.49, N 2.69, Al 2.73", "guest's_Bader_charge_e": -0.56, "cell's_moment_μB": 1.0, "guest's_Hirshfeld_moment_μB": 0.62, "highest_filled_level": {"over_the_film's_valence_edge_eV": 1.35, "share_on_the_guest": 0.46}, "lowest_empty_level": {"over_the_film's_valence_edge_eV": 2.75, "share_on_the_guest": 0.51}, "film's_strain_energy_eV": 3.3, "atoms_within_3.6_Å_of_the_guest_xyz": "N -0.02 -1.67 0.93; N -0.98 0.58 -1.94; N 0.26 2.30 0.21; Al -2.28 -0.16 -0.57; Al 1.84 1.37 0.96; N 2.65 -0.20 0.36; Al 1.79 -1.91 0.65; Al 0.00 -0.05 2.73; Al -0.14 2.29 -1.59; Al 0.13 -0.60 -2.76; N -2.64 1.12 0.69; Al -1.58 2.57 0.54; Al -1.71 -2.13 1.42; N 1.34 1.29 2.77; Al 3.11 -0.17 -1.51; N 1.94 -1.01 -2.71; N -2.94 -1.86 -0.05"}, "hops": [{"top_eV": 2.93, "neighbours_at_the_top_Å": "N 1.93, N 2.03, Al 2.25, Al 2.35, Al 2.46, Al 3.03", "next_site_eV": 0.98, "neighbours_there_Å": "N 2.11, Al 2.31, N 2.36, N 2.39, N 2.62, Al 2.67", "guest_moves_Å": 3.8, "film's_largest_move_Å": 1.5, "lesser_sites_passed": 5}, {"top_eV": 2.6, "neighbours_at_the_top_Å": "N 2.04, Al 2.36, Al 2.38, Al 2.41, N 2.45, N 2.54, Al 2.65, N 2.66", "next_site_eV": 1.41, "neighbours_there_Å": "N 2.06, N 2.15, Al 2.35, Al 2.53, N 2.55, Al 2.56, Al 2.56", "guest_moves_Å": 4.2, "film's_largest_move_Å": 1.3, "lesser_sites_passed": 2}, {"top_eV": 2.01, "neighbours_at_the_top_Å": "N 2.18, N 2.23, Al 2.35, Al 2.37, Al 2.47, N 2.53, Al 2.61, Al 2.79", "next_site_eV": 1.09, "neighbours_there_Å": "N 2.02, N 2.16, Al 2.31, Al 2.45, N 2.60, Al 2.65", "guest_moves_Å": 2.9, "film's_largest_move_Å": 0.7, "lesser_sites_passed": 1}, {"top_eV": 2.07, "neighbours_at_the_top_Å": "N 2.25, Al 2.28, N 2.40, Al 2.40, N 2.45, Al 2.57", "next_site_eV": 0.75, "neighbours_there_Å": "N 2.26, N 2.34, N 2.42, N 2.46, Al 2.47, Al 2.50, Al 2.52, Al 2.65", "guest_moves_Å": 3.5, "film's_largest_move_Å": 0.8, "lesser_sites_passed": 3}, {"top_eV": 2.94, "neighbours_at_the_top_Å": "N 1.91, N 2.25, N 2.32, Al 2.35, Al 2.49, N 2.69, Al 2.73", "next_site_eV": 0.31, "neighbours_there_Å": "N 2.18, N 2.33, Al 2.48, Al 2.53, Al 2.56", "guest_moves_Å": 2.9, "film's_largest_move_Å": 1.9, "lesser_sites_passed": 2}, {"top_eV": 2.88, "neighbours_at_the_top_Å": "N 2.00, N 2.02, Al 2.24, Al 2.51", "next_site_eV": 0.98, "neighbours_there_Å": "N 2.11, Al 2.31, N 2.36, N 2.39, N 2.62, Al 2.67", "guest_moves_Å": 2.9, "film's_largest_move_Å": 1.9, "lesser_sites_passed": 5}], "film's_bonds_changed_at_the_end": {"broken": {"Al–N": 5}, "made": {"Al–N": 6}}, "lasting_change_in_the_film_eV": 0.01}}, "cell 3": {"search": "6 paths that a learned potential proposed, 220 pulls and 9 bands met 123 sites and 38 converged saddles, in 9,117 force calls, of which the last 4,975 gained little or nothing.", "barrier_eV": {"r²SCAN": 3.83, "r²SCAN+rVV10": 3.84, "PBEsol": 3.59, "HSE06": 3.74, "DD-PBE0": 3.74}, "r²SCAN": {"lowest_site": {"film's_bonds_changed": {"broken": {"Al–N": 3}, "made": {"Al–N": 2}}, "neighbours_Å": "N 2.07, N 2.13, Al 2.32, N 2.37, Al 2.46, Al 2.96", "guest's_Bader_charge_e": -0.63, "cell's_moment_μB": 1.0, "guest's_Hirshfeld_moment_μB": 0.56, "highest_filled_level": {"over_the_film's_valence_edge_eV": 0.71, "share_on_the_guest": 0.4}, "lowest_empty_level": {"over_the_film's_valence_edge_eV": 1.97, "share_on_the_guest": 0.46}, "film's_strain_energy_eV": 2.41, "atoms_within_3.6_Å_of_the_guest_xyz": "N -0.79 1.85 0.47; N 1.45 -1.47 -0.50; Al -1.45 -1.44 -1.09; N 0.20 1.20 -2.03; Al 1.27 -0.34 -2.07; Al 0.25 2.66 -0.93; Al 0.37 -2.83 0.13; Al -1.93 -1.45 1.72; Al 0.18 2.44 1.89; Al -2.49 1.55 1.18; Al -1.51 1.09 -2.63; N -0.41 -2.65 1.80; Al 2.92 -1.22 0.65; N -2.90 -1.66 0.13; N -2.37 -0.50 -2.34; N 1.92 1.90 2.26; N -2.46 0.17 2.55"}, "highest_top": {"distance_from_the_lowest_site_Å": 8.2, "film's_bonds_changed_since_then": {"broken": {"Al–N": 4}, "made": {"Al–N": 4}}, "neighbours_Å": "N 1.92, N 1.95, Al 2.30", "guest's_Bader_charge_e": -0.65, "cell's_moment_μB": 1.0, "guest's_Hirshfeld_moment_μB": 0.68, "highest_filled_level": {"over_the_film's_valence_edge_eV": 0.84, "share_on_the_guest": 0.49}, "lowest_empty_level": {"over_the_film's_valence_edge_eV": 1.74, "share_on_the_guest": 0.61}, "film's_strain_energy_eV": 4.99, "atoms_within_3.6_Å_of_the_guest_xyz": "N -1.57 0.55 -0.98; N 1.59 -1.07 0.36; Al 0.69 1.54 1.56; Al -1.56 1.95 0.18; Al 0.97 -2.08 -1.14; Al -0.64 0.57 -2.51; Al -2.71 -0.36 0.19; N 0.67 -0.98 -2.65; Al 1.39 -1.45 2.19; N 1.07 0.28 2.89; N 2.13 2.30 0.50; N 0.40 2.12 -2.53; Al -1.11 -2.94 1.12; N -2.50 -1.72 1.43; N -0.35 -3.39 -0.67; N -3.09 1.30 0.99; Al 1.90 2.64 -1.38; N -0.89 2.73 2.09"}, "hops": [{"top_eV": 3.71, "neighbours_at_the_top_Å": "N 2.19, N 2.20, N 2.28, Al 2.35, Al 2.45, Al 2.50, N 2.53, Al 2.56, Al 2.77", "next_site_eV": 1.68, "neighbours_there_Å": "N 2.18, Al 2.25, N 2.27, N 2.27, N 2.31, Al 2.45, Al 2.59", "guest_moves_Å": 3.5, "film's_largest_move_Å": 1.7, "lesser_sites_passed": 7}, {"top_eV": 2.37, "top_is": "the highest point of a pull or a band, as no saddle converged", "neighbours_at_the_top_Å": "N 2.12, N 2.17, Al 2.31, N 2.38, Al 2.44, Al 2.46, N 2.49, Al 2.57", "next_site_eV": 1.42, "neighbours_there_Å": "N 2.03, N 2.03, N 2.37, Al 2.39, Al 2.44, Al 3.09", "guest_moves_Å": 1.4, "film's_largest_move_Å": 0.6}, {"top_eV": 3.81, "neighbours_at_the_top_Å": "N 2.02, N 2.21, N 2.23, Al 2.27, Al 2.44, N 2.55, Al 2.60, Al 2.73", "next_site_eV": 0.44, "neighbours_there_Å": "N 2.09, N 2.23, N 2.51, Al 2.65, Al 2.66, Al 2.74, Al 2.83, Al 3.09", "guest_moves_Å": 4.3, "film's_largest_move_Å": 0.6, "lesser_sites_passed": 4}, {"top_eV": 3.7, "neighbours_at_the_top_Å": "N 2.08, N 2.23, Al 2.33, Al 2.42, Al 2.46, N 2.48, N 2.57, N 2.67, Al 2.68", "next_site_eV": 2.84, "neighbours_there_Å": "N 2.10, N 2.14, N 2.21, Al 2.27, Al 2.45, Al 2.54, N 2.73", "guest_moves_Å": 2.5, "film's_largest_move_Å": 1.6, "lesser_sites_passed": 1}, {"top_eV": 3.83, "neighbours_at_the_top_Å": "N 1.92, N 1.95, Al 2.30", "next_site_eV": 2.41, "neighbours_there_Å": "N 2.11, N 2.20, Al 2.37, N 2.42, Al 2.45, Al 2.49, Al 2.52, Al 2.52, Al 2.55, N 2.66", "guest_moves_Å": 3.3, "film's_largest_move_Å": 1.6, "lesser_sites_passed": 2}, {"top_eV": 3.08, "neighbours_at_the_top_Å": "N 2.13, N 2.32, Al 2.42, Al 2.46, Al 2.46, N 2.60, N 2.71, Al 2.86", "next_site_eV": 2.34, "neighbours_there_Å": "N 2.13, N 2.18, Al 2.42, Al 2.51, Al 2.59, N 2.61, Al 2.88", "guest_moves_Å": 1.5, "film's_largest_move_Å": 1.4, "lesser_sites_passed": 1}], "film's_bonds_changed_at_the_end": {"broken": {"Al–N": 4}, "made": {"Al–N": 6}}, "lasting_change_in_the_film_eV": 0.51}}}, "run_times": ["further relaxations at one charge, in r²SCAN at the searches' cutoff, in our DFT code (109 atoms): 77 s on one H100.", "a stretch of the search for hops, in r²SCAN at the searches' cutoff, in our DFT code, 9 runs (109 atoms): 492 to 2,146 s each on one H100.", "searches for saddles and their ends with a learned potential, and not DFT, 8 runs (109 atoms): 209 to 555 s each on one shared H100.", "saddles from proposed paths, in r²SCAN at the searches' cutoff, in our DFT code, 4 runs (109 atoms): 91 to 213 s each on one H100.", "bands that could complete a lower chain, in r²SCAN at the searches' cutoff, in our DFT code, 3 runs (109 atoms): 54 to 76 s each on one H100.", "single points in r²SCAN, with the search for lower states, in our DFT code, 13 runs (108 to 109 atoms): 60 to 937 s each on 8 vCPUs (AMD EPYC 9755, Intel Xeon, Intel Xeon 6975P-C).", "single points in r²SCAN, then r²SCAN+rVV10, then PBEsol, with the search for lower states, in our DFT code, 9 runs (109 atoms): 137 to 390 s each on 8 vCPUs (AMD EPYC, AMD EPYC 9755, Intel Xeon).", "single points in HSE06, then DD-PBE0, with the search for lower states, in our DFT code, 9 runs (109 atoms): 21 to 37 s each on one H100.", "relaxations of the film with the guest taken out, in r²SCAN at the searches' cutoff, in our DFT code, 4 runs (108 atoms): 138 to 208 s each on 4 vCPUs (AMD EPYC 9755).", "further relaxations at one charge, in r²SCAN at the searches' cutoff, in our DFT code, 2 runs (109 atoms): 871 to 1,115 s each on 16 vCPUs (AMD EPYC 9755, Intel Xeon 6975P-C)."]}